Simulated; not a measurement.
{"series": "on hydroxylated α-Al₂O₃(0001), with 15.3 bridging OH per nm²: MI₄ binds at O–H and loses I as HI", "what_changes": "the central atom M", "about": "These values are gathered from the members' own records, and the series may have further members that aren't given here. A pair of members is compared in the methods that have both. The methods disagree on it if two put it in opposite orders, each by more than any stated margin, and it's otherwise too close to tell if one is within that margin. Signs are counted likewise. A percentage is null where the mean size is within the margin. Agreement between methods doesn't show that they're right.", "quantities": [{"quantity": "the barrier from the lowest earlier minimum on the surface to the saddle, in eV", "methods_and_checks": ["Plane-wave PAW DFT on slabs in VASP 6.6.1, with no zero-point terms. A learned potential proposed the structures, r²SCAN+rVV10 converged them, and any other method is a single point on those. This sort of step missed our check against measurements. Against 4 measured apparent activation energies, of silanes with silica's OH and of water with Al–CH₃, with zero-point terms added, r²SCAN+rVV10 was off by 0.27 eV on average (31% of their mean size), and too low in 2. On the same structures the error was 0.26 eV (30%) in HSE06-D3(BJ), 0.28 eV (33%) in rev-vdW-DF2, 0.48 eV (56%) in RPBE. Of 5 differences over 0.3 eV between those cases, r²SCAN+rVV10 had the right sign in 3, and was off by 0.45 eV (55%) on average. One reference was measured in supercritical CO₂, and one is our slope through two measured rates. No barrier of a metal precursor, or on a nitride, was checked. As a rough test of energies, one molecule's ligand exchanges in r²SCAN+rVV10 released this share of a whole cycle's measured heat, which includes the film's condensation: 72% for Al₂O₃. These checks, and any counts of repeated searches, are from calculations in our DFT code, another code. On our DFT code's structures for 81 cases, VASP's barriers and energies differed from that code's by a mean 0.016 eV in r²SCAN+rVV10 (1.4% of their mean size), by 0.009 eV or less in HSE06-D3(BJ) and RPBE (under 1%), and by 0.031 eV in rev-vdW-DF2 (3%). In the 38 quickest of 64 cases that were repeated whole, r²SCAN+rVV10's values differed by a median 0.013 eV (1%). But three of those searches ended with another path or site, and had values up to fourfold, or 1.5 eV, apart. RPBE has no dispersion term, so can put a state that dispersion binds, as it does a large adsorbed molecule, far too high. The methods' agreement is therefore also counted without it."], "members": [{"member": "Si", "r²SCAN+rVV10": 1.34, "HSE06-D3(BJ)": 1.23, "rev-vdW-DF2": 1.2, "RPBE": 1.65}, {"member": "Sn", "note": "Only a part of the step has a saddle."}, {"member": "Ti", "note": "Its own record lists a doubt.", "r²SCAN+rVV10": 1.48, "HSE06-D3(BJ)": 1.71, "rev-vdW-DF2": 1.41, "RPBE": 1.15}, {"member": "Zr", "note": "Its value was withheld."}], "agreement": {"margin": 0.03, "all methods but RPBE": {"on_each_member's_sign": {"agree": 2, "disagree": 0}, "on_each_pair's_order": {"agree": 1, "disagree": 0}}, "all methods": {"on_each_member's_sign": {"agree": 2, "disagree": 0}, "on_each_pair's_order": {"agree": 0, "disagree": 1}}, "HSE06-D3(BJ) against r²SCAN+rVV10": {"on_each_member's_sign": {"agree": 2, "disagree": 0}, "on_each_pair's_order": {"agree": 1, "disagree": 0}, "mean_difference": 0.06, "mean_absolute_difference_as_percent_of_the_mean_size": 12.1, "mean_absolute_difference_in_changes_between_members_as_percent_of_their_mean_size": 242.9}, "rev-vdW-DF2 against r²SCAN+rVV10": {"on_each_member's_sign": {"agree": 2, "disagree": 0}, "on_each_pair's_order": {"agree": 1, "disagree": 0}, "mean_difference": -0.105, "mean_absolute_difference_as_percent_of_the_mean_size": 7.4, "mean_absolute_difference_in_changes_between_members_as_percent_of_their_mean_size": 50.0}, "RPBE against r²SCAN+rVV10": {"on_each_member's_sign": {"agree": 2, "disagree": 0}, "on_each_pair's_order": {"agree": 0, "disagree": 1}, "mean_difference": -0.01, "mean_absolute_difference_as_percent_of_the_mean_size": 22.7, "mean_absolute_difference_in_changes_between_members_as_percent_of_their_mean_size": 457.1}}}, {"quantity": "the largest rise on the whole way from the reactants to the products, any desorption included, in eV", "methods_and_checks": ["Plane-wave PAW DFT on slabs in VASP 6.6.1, with no zero-point terms. A learned potential proposed the structures, r²SCAN+rVV10 converged them, and any other method is a single point on those. This sort of step missed our check against measurements. Against 4 measured apparent activation energies, of silanes with silica's OH and of water with Al–CH₃, with zero-point terms added, r²SCAN+rVV10 was off by 0.27 eV on average (31% of their mean size), and too low in 2. On the same structures the error was 0.26 eV (30%) in HSE06-D3(BJ), 0.28 eV (33%) in rev-vdW-DF2, 0.48 eV (56%) in RPBE. Of 5 differences over 0.3 eV between those cases, r²SCAN+rVV10 had the right sign in 3, and was off by 0.45 eV (55%) on average. One reference was measured in supercritical CO₂, and one is our slope through two measured rates. No barrier of a metal precursor, or on a nitride, was checked. As a rough test of energies, one molecule's ligand exchanges in r²SCAN+rVV10 released this share of a whole cycle's measured heat, which includes the film's condensation: 72% for Al₂O₃. These checks, and any counts of repeated searches, are from calculations in our DFT code, another code. On our DFT code's structures for 81 cases, VASP's barriers and energies differed from that code's by a mean 0.016 eV in r²SCAN+rVV10 (1.4% of their mean size), by 0.009 eV or less in HSE06-D3(BJ) and RPBE (under 1%), and by 0.031 eV in rev-vdW-DF2 (3%). In the 38 quickest of 64 cases that were repeated whole, r²SCAN+rVV10's values differed by a median 0.013 eV (1%). But three of those searches ended with another path or site, and had values up to fourfold, or 1.5 eV, apart. RPBE has no dispersion term, so can put a state that dispersion binds, as it does a large adsorbed molecule, far too high. The methods' agreement is therefore also counted without it."], "members": [{"member": "Si", "r²SCAN+rVV10": 1.34, "HSE06-D3(BJ)": 1.23, "rev-vdW-DF2": 1.2, "RPBE": 1.91}, {"member": "Sn", "note": "Its own record lists a doubt. Its largest rise ends at a product far above its lowest.", "r²SCAN+rVV10": 0.91, "HSE06-D3(BJ)": 0.96, "rev-vdW-DF2": 0.96, "RPBE": 1.84}, {"member": "Ti", "note": "Its own record lists a doubt.", "r²SCAN+rVV10": 1.48, "HSE06-D3(BJ)": 1.71, "rev-vdW-DF2": 1.41, "RPBE": 1.48}, {"member": "Zr", "note": "Its value was withheld."}], "agreement": {"margin": 0.03, "all methods but RPBE": {"on_each_member's_sign": {"agree": 3, "disagree": 0}, "on_each_pair's_order": {"agree": 3, "disagree": 0}}, "all methods": {"on_each_member's_sign": {"agree": 3, "disagree": 0}, "on_each_pair's_order": {"agree": 1, "disagree": 2}}, "HSE06-D3(BJ) against r²SCAN+rVV10": {"on_each_member's_sign": {"agree": 3, "disagree": 0}, "on_each_pair's_order": {"agree": 3, "disagree": 0}, "mean_difference": 0.0567, "mean_absolute_difference_as_percent_of_the_mean_size": 10.5, "mean_absolute_difference_in_changes_between_members_as_percent_of_their_mean_size": 59.6}, "rev-vdW-DF2 against r²SCAN+rVV10": {"on_each_member's_sign": {"agree": 3, "disagree": 0}, "on_each_pair's_order": {"agree": 3, "disagree": 0}, "mean_difference": -0.0533, "mean_absolute_difference_as_percent_of_the_mean_size": 7.0, "mean_absolute_difference_in_changes_between_members_as_percent_of_their_mean_size": 33.3}, "RPBE against r²SCAN+rVV10": {"on_each_member's_sign": {"agree": 3, "disagree": 0}, "on_each_pair's_order": {"agree": 1, "disagree": 2}, "mean_difference": 0.5, "mean_absolute_difference_as_percent_of_the_mean_size": 40.2, "mean_absolute_difference_in_changes_between_members_as_percent_of_their_mean_size": 163.2}}}, {"quantity": "the saddle's energy from the gas, in eV", "methods_and_checks": ["Plane-wave PAW DFT on slabs in VASP 6.6.1, with no zero-point terms. A learned potential proposed the structures, r²SCAN+rVV10 converged them, and any other method is a single point on those. This sort of step missed our check against measurements. Against 4 measured apparent activation energies, of silanes with silica's OH and of water with Al–CH₃, with zero-point terms added, r²SCAN+rVV10 was off by 0.27 eV on average (31% of their mean size), and too low in 2. On the same structures the error was 0.26 eV (30%) in HSE06-D3(BJ), 0.28 eV (33%) in rev-vdW-DF2, 0.48 eV (56%) in RPBE. Of 5 differences over 0.3 eV between those cases, r²SCAN+rVV10 had the right sign in 3, and was off by 0.45 eV (55%) on average. One reference was measured in supercritical CO₂, and one is our slope through two measured rates. No barrier of a metal precursor, or on a nitride, was checked. As a rough test of energies, one molecule's ligand exchanges in r²SCAN+rVV10 released this share of a whole cycle's measured heat, which includes the film's condensation: 72% for Al₂O₃. These checks, and any counts of repeated searches, are from calculations in our DFT code, another code. On our DFT code's structures for 81 cases, VASP's barriers and energies differed from that code's by a mean 0.016 eV in r²SCAN+rVV10 (1.4% of their mean size), by 0.009 eV or less in HSE06-D3(BJ) and RPBE (under 1%), and by 0.031 eV in rev-vdW-DF2 (3%). In the 38 quickest of 64 cases that were repeated whole, r²SCAN+rVV10's values differed by a median 0.013 eV (1%). But three of those searches ended with another path or site, and had values up to fourfold, or 1.5 eV, apart. RPBE has no dispersion term, so can put a state that dispersion binds, as it does a large adsorbed molecule, far too high. The methods' agreement is therefore also counted without it."], "members": [{"member": "Si", "r²SCAN+rVV10": 0.73, "HSE06-D3(BJ)": 0.32, "rev-vdW-DF2": 0.59, "RPBE": 1.91}, {"member": "Sn", "note": "Only a part of the step has a saddle."}, {"member": "Ti", "note": "Its own record lists a doubt.", "r²SCAN+rVV10": -0.14, "HSE06-D3(BJ)": -0.59, "rev-vdW-DF2": -0.14, "RPBE": 1.48}, {"member": "Zr", "note": "Its value was withheld."}], "agreement": {"margin": 0.03, "all methods but RPBE": {"on_each_member's_sign": {"agree": 2, "disagree": 0}, "on_each_pair's_order": {"agree": 1, "disagree": 0}}, "all methods": {"on_each_member's_sign": {"agree": 1, "disagree": 1}, "on_each_pair's_order": {"agree": 1, "disagree": 0}}, "HSE06-D3(BJ) against r²SCAN+rVV10": {"on_each_member's_sign": {"agree": 2, "disagree": 0}, "on_each_pair's_order": {"agree": 1, "disagree": 0}, "mean_difference": -0.43, "mean_absolute_difference_as_percent_of_the_mean_size": 98.9, "mean_absolute_difference_in_changes_between_members_as_percent_of_their_mean_size": 4.6}, "rev-vdW-DF2 against r²SCAN+rVV10": {"on_each_member's_sign": {"agree": 2, "disagree": 0}, "on_each_pair's_order": {"agree": 1, "disagree": 0}, "mean_difference": -0.07, "mean_absolute_difference_as_percent_of_the_mean_size": 16.1, "mean_absolute_difference_in_changes_between_members_as_percent_of_their_mean_size": 16.1}, "RPBE against r²SCAN+rVV10": {"on_each_member's_sign": {"agree": 1, "disagree": 1}, "on_each_pair's_order": {"agree": 1, "disagree": 0}, "mean_difference": 1.4, "mean_absolute_difference_as_percent_of_the_mean_size": 321.8, "mean_absolute_difference_in_changes_between_members_as_percent_of_their_mean_size": 50.6}}}, {"quantity": "the adsorption energy, in eV", "methods_and_checks": ["Plane-wave PAW DFT on slabs in VASP 6.6.1, with no zero-point terms. A learned potential proposed the structures, r²SCAN+rVV10 converged them, and any other method is a single point on those. This sort of step missed our check against measurements. Against 4 measured apparent activation energies, of silanes with silica's OH and of water with Al–CH₃, with zero-point terms added, r²SCAN+rVV10 was off by 0.27 eV on average (31% of their mean size), and too low in 2. On the same structures the error was 0.26 eV (30%) in HSE06-D3(BJ), 0.28 eV (33%) in rev-vdW-DF2, 0.48 eV (56%) in RPBE. Of 5 differences over 0.3 eV between those cases, r²SCAN+rVV10 had the right sign in 3, and was off by 0.45 eV (55%) on average. One reference was measured in supercritical CO₂, and one is our slope through two measured rates. No barrier of a metal precursor, or on a nitride, was checked. As a rough test of energies, one molecule's ligand exchanges in r²SCAN+rVV10 released this share of a whole cycle's measured heat, which includes the film's condensation: 72% for Al₂O₃. These checks, and any counts of repeated searches, are from calculations in our DFT code, another code. On our DFT code's structures for 81 cases, VASP's barriers and energies differed from that code's by a mean 0.016 eV in r²SCAN+rVV10 (1.4% of their mean size), by 0.009 eV or less in HSE06-D3(BJ) and RPBE (under 1%), and by 0.031 eV in rev-vdW-DF2 (3%). In the 38 quickest of 64 cases that were repeated whole, r²SCAN+rVV10's values differed by a median 0.013 eV (1%). But three of those searches ended with another path or site, and had values up to fourfold, or 1.5 eV, apart. RPBE has no dispersion term, so can put a state that dispersion binds, as it does a large adsorbed molecule, far too high. The methods' agreement is therefore also counted without it."], "members": [{"member": "Si", "r²SCAN+rVV10": -0.62, "HSE06-D3(BJ)": -0.92, "rev-vdW-DF2": -0.6, "RPBE": 0.26}, {"member": "Sn", "note": "Its own record lists a doubt. Its largest rise ends at a product far above its lowest.", "r²SCAN+rVV10": -0.67, "HSE06-D3(BJ)": -0.99, "rev-vdW-DF2": -0.66, "RPBE": 0.24}, {"member": "Ti", "note": "Its own record lists a doubt.", "r²SCAN+rVV10": -1.62, "HSE06-D3(BJ)": -2.3, "rev-vdW-DF2": -1.55, "RPBE": 0.51}, {"member": "Zr", "note": "Its own record lists a doubt.", "r²SCAN+rVV10": -2.79, "HSE06-D3(BJ)": -3.46, "rev-vdW-DF2": -2.65, "RPBE": -0.51}], "agreement": {"margin": 0.03, "all methods but RPBE": {"on_each_member's_sign": {"agree": 4, "disagree": 0}, "on_each_pair's_order": {"agree": 6, "disagree": 0}}, "all methods": {"on_each_member's_sign": {"agree": 1, "disagree": 3}, "on_each_pair's_order": {"agree": 3, "disagree": 2, "too_close_to_tell": 1}}, "HSE06-D3(BJ) against r²SCAN+rVV10": {"on_each_member's_sign": {"agree": 4, "disagree": 0}, "on_each_pair's_order": {"agree": 6, "disagree": 0}, "mean_difference": -0.492, "mean_absolute_difference_as_percent_of_the_mean_size": 34.6, "mean_absolute_difference_in_changes_between_members_as_percent_of_their_mean_size": 20.0}, "rev-vdW-DF2 against r²SCAN+rVV10": {"on_each_member's_sign": {"agree": 4, "disagree": 0}, "on_each_pair's_order": {"agree": 6, "disagree": 0}, "mean_difference": 0.06, "mean_absolute_difference_as_percent_of_the_mean_size": 4.2, "mean_absolute_difference_in_changes_between_members_as_percent_of_their_mean_size": 5.9}, "RPBE against r²SCAN+rVV10": {"on_each_member's_sign": {"agree": 1, "disagree": 3}, "on_each_pair's_order": {"agree": 3, "disagree": 2, "too_close_to_tell": 1}, "mean_difference": 1.55, "mean_absolute_difference_as_percent_of_the_mean_size": 108.8, "mean_absolute_difference_in_changes_between_members_as_percent_of_their_mean_size": 72.7}}}, {"quantity": "the reaction energy, in eV", "methods_and_checks": ["Plane-wave PAW DFT on slabs in VASP 6.6.1, with no zero-point terms. A learned potential proposed the structures, r²SCAN+rVV10 converged them, and any other method is a single point on those. This sort of step missed our check against measurements. Against 4 measured apparent activation energies, of silanes with silica's OH and of water with Al–CH₃, with zero-point terms added, r²SCAN+rVV10 was off by 0.27 eV on average (31% of their mean size), and too low in 2. On the same structures the error was 0.26 eV (30%) in HSE06-D3(BJ), 0.28 eV (33%) in rev-vdW-DF2, 0.48 eV (56%) in RPBE. Of 5 differences over 0.3 eV between those cases, r²SCAN+rVV10 had the right sign in 3, and was off by 0.45 eV (55%) on average. One reference was measured in supercritical CO₂, and one is our slope through two measured rates. No barrier of a metal precursor, or on a nitride, was checked. As a rough test of energies, one molecule's ligand exchanges in r²SCAN+rVV10 released this share of a whole cycle's measured heat, which includes the film's condensation: 72% for Al₂O₃. These checks, and any counts of repeated searches, are from calculations in our DFT code, another code. On our DFT code's structures for 81 cases, VASP's barriers and energies differed from that code's by a mean 0.016 eV in r²SCAN+rVV10 (1.4% of their mean size), by 0.009 eV or less in HSE06-D3(BJ) and RPBE (under 1%), and by 0.031 eV in rev-vdW-DF2 (3%). In the 38 quickest of 64 cases that were repeated whole, r²SCAN+rVV10's values differed by a median 0.013 eV (1%). But three of those searches ended with another path or site, and had values up to fourfold, or 1.5 eV, apart. RPBE has no dispersion term, so can put a state that dispersion binds, as it does a large adsorbed molecule, far too high. The methods' agreement is therefore also counted without it."], "members": [{"member": "Si", "note": "In RPBE another of its products lies lower.", "r²SCAN+rVV10": -0.61, "HSE06-D3(BJ)": -0.98, "rev-vdW-DF2": -0.6, "RPBE": 0.85}, {"member": "Sn", "note": "Its own record lists a doubt. Its largest rise ends at a product far above its lowest.", "r²SCAN+rVV10": -0.49, "HSE06-D3(BJ)": -0.75, "rev-vdW-DF2": -0.38, "RPBE": 0.9}, {"member": "Ti", "note": "Its own record lists a doubt.", "r²SCAN+rVV10": -1.47, "HSE06-D3(BJ)": -1.98, "rev-vdW-DF2": -1.34, "RPBE": -0.05}, {"member": "Zr", "note": "Its own record lists a doubt.", "r²SCAN+rVV10": -1.99, "HSE06-D3(BJ)": -2.47, "rev-vdW-DF2": -1.87, "RPBE": -0.51}], "agreement": {"margin": 0.03, "all methods but RPBE": {"on_each_member's_sign": {"agree": 4, "disagree": 0}, "on_each_pair's_order": {"agree": 6, "disagree": 0}}, "all methods": {"on_each_member's_sign": {"agree": 2, "disagree": 2}, "on_each_pair's_order": {"agree": 6, "disagree": 0}}, "HSE06-D3(BJ) against r²SCAN+rVV10": {"on_each_member's_sign": {"agree": 4, "disagree": 0}, "on_each_pair's_order": {"agree": 6, "disagree": 0}, "mean_difference": -0.405, "mean_absolute_difference_as_percent_of_the_mean_size": 35.5, "mean_absolute_difference_in_changes_between_members_as_percent_of_their_mean_size": 16.0}, "rev-vdW-DF2 against r²SCAN+rVV10": {"on_each_member's_sign": {"agree": 4, "disagree": 0}, "on_each_pair's_order": {"agree": 6, "disagree": 0}, "mean_difference": 0.0925, "mean_absolute_difference_as_percent_of_the_mean_size": 8.1, "mean_absolute_difference_in_changes_between_members_as_percent_of_their_mean_size": 6.9}, "RPBE against r²SCAN+rVV10": {"on_each_member's_sign": {"agree": 2, "disagree": 2}, "on_each_pair's_order": {"agree": 6, "disagree": 0}, "mean_difference": 1.44, "mean_absolute_difference_as_percent_of_the_mean_size": 126.1, "mean_absolute_difference_in_changes_between_members_as_percent_of_their_mean_size": 5.8}}}]}